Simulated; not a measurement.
{"formula": "Pb4SnF10", "space_group": "R-3m", "property": "refractive index and optical absorption", "method": {"name": "r²SCAN with spin–orbit coupling, by independent particles, with the shift that would give HSE06's gap without the coupling, and without excitons, local fields or phonons", "program": "dft", "known_error": "In our tests it missed 15 measured gaps of compounds of Tl, Pb or Bi by 0.4 eV on average, mostly too low, and eight refractive indices were 4% too high."}, "notes": ["Each transition is smeared by 0.1 eV, which limits how well an onset is placed.", "In our tests on five halides of Tl or Pb, HSE06's gap with the coupling was 0.4 to 1.0 eV narrower than the measured one.", "The remaining notes are on the crystal's structure and ground state.", "Without spin–orbit coupling, the gap in r²SCAN of a halide of Tl or Pb is typically about 10% too narrow.", "With spin–orbit coupling a gap in r²SCAN is usually too narrow, so it needn't be nearer the real one than the gap without."], "values": {"refractive_index_at_long_wavelengths": 1.85, "electronic_permittivity": 3.44, "refractive_index_at_589_nm": 1.9, "birefringence_at_long_wavelengths": 0.001, "birefringence_at_589_nm": 0.001, "abbe_number": 27, "onset_of_direct_absorption_at_1_per_μm_eV": 4.35, "onset_above_band_gap_eV": 0.17, "onset_of_direct_absorption_at_10_per_μm_eV": 5.22, "direct_absorption_at_589_nm_per_μm": 0, "efficiency_of_an_ideal_solar_cell_0.5_μm_thick_by_direct_absorption_percent": 0.0}, "structure": {"cell": {"a": 4.175, "c": 51.071}, "sites": [["Pb", "6c", 0, 0, 0.2002], ["Pb", "6c", 0, 0, 0.3992], ["Sn", "3a", 0, 0, 0], ["F", "6c", 0, 0, 0.0489], ["F", "6c", 0, 0, 0.15], ["F", "6c", 0, 0, 0.2507], ["F", "6c", 0, 0, 0.3491], ["F", "6c", 0, 0, 0.4496]], "relaxed_in": "r²SCAN", "starting_structure": "a calculated one from the Alexandria database"}, "ground_state": {"method": "r²SCAN", "program": "dft", "energy_above_hull_meV_per_atom": 33, "magnetic_order": "none"}, "notes_on_the_results": {"notes": ["Every transition is moved up by 0.77 eV, which without the coupling would make the least direct gap 4.66 eV, as in HSE06. The coupling narrows r²SCAN's least direct gap by 0.34 eV, to 3.55 eV, which the shift makes 4.32 eV. It narrows r²SCAN's band gap by 0.34 eV, and the same change turns the 4.52 eV in HSE06 into 4.18 eV.", "The polarisations' onsets lie close together: their spread, from where one reaches 1 per μm to where all do, is 0.05 eV.", "Up to 11 eV, the mean ε₂, smoothed by 0.1 eV, has peaks of 6.9 at 6.1 eV, 6.5 at 8.0 eV and 3.6 at 9.6 eV.", "Without the coupling, by the same functional and shift, absorption would reach 1 per μm at 4.66 eV, which is 0.14 eV above its band gap of 4.52 eV; the index at 589 nm would be 1.87; the Abbe number would be 30.0; a film's efficiency would be 0.0%."]}, "run_times": {"this_property": ["r²SCAN single point, 2 runs (15 atoms): 13 s (49 k-points) and 25 s (196 k-points) on 4 vCPUs (Intel Xeon).", "HSE06 single point with band energies (15 atoms, 25 k-points, bands at 4 k-points): 26 s on 16 vCPUs (Intel Xeon).", "r²SCAN+SOC single point with band energies (15 atoms, 49 k-points, with a search for the band edges over many further k-points): 5 s on 16 vCPUs (AMD EPYC).", "r²SCAN+SOC single point with independent-particle optics (15 atoms, 64 k-points, 4,096-point k-mesh for the optics, 244 bands): 13 min on 16 vCPUs (Intel Xeon).", "r²SCAN single point with independent-particle optics (15 atoms, 64 k-points, 4,096-point k-mesh for the optics, 122 bands): 30 s on 16 vCPUs (AMD EPYC).", "r²SCAN single point with independent-particle optics (15 atoms, 100 k-points, 122 bands, k·p interpolation between the k-points): 79 s on 4 vCPUs (Intel Xeon).", "Together these used 3.9 vCPU-hours."]}}